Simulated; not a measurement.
{"film": "amorphous In–Ga–Zn oxide (In:Ga:Zn = 4:2:3)", "defect": "one H in an oxygen vacancy", "method": "Plane-wave PAW DFT in VASP 6.6.1, with the potentials In_d, Ga_d_GW, Zn, O and H, at 450 eV, in a periodic amorphous cell of about 72 metal atoms, made self-consistent at the one k-point (¼, ¼, ¼). Each run begins with a rough one in PBEsol, which in a charged cell gives a BRMIX warning, as it starts from neutral atoms. Every run is a single point at a structure that r²SCAN relaxed in our DFT code, in a cell that a learned potential had quenched. A defect's structure is a minimum from a search about one site. It needn't be the lowest there, nor its charge the stable one. The cell has one defect for about 100 O, and a uniform background cancels any charge. Its O are matched to the perfect film's by the least movement, which also names any vacant site, and a distance from the defect is from the nearest of that site and its H. r²SCAN and LAK are meta-GGAs, and HSE06 is a screened hybrid. A shift is a core electron's binding energy, as XPS sees it, less its element's mean in the perfect cell. An initial-state shift has no hole, and is that of the depth of r²SCAN's 1s level, for the metals too. A shift with the hole comes from the cost in total energy of taking an electron from one atom's O 1s, In 3d, Ga 2p or Zn 2p shell and out of the cell, while the valence electrons relax, without spin, and the atoms and the other core electrons are held. That cost less the 1s level's depth is set against its mean over eight O, or two atoms of that metal, drawn at random from the perfect cell, and the difference is added to the initial-state shift. A defect's cell is aligned with the perfect one on the levels of the half of the atoms that lie furthest from the defect. The atoms described are any hydroxyl's O, the nearest metal to any H on metal and, where electrons are trapped, the nearby metal or pair of metals whose spheres gain most s electrons in r²SCAN. Beside an H, those must also match the metals that hold the electrons in our DFT code. If that leaves no O or no metal, the most changed one is added, which is that within 4 Å whose 1s level the defect moves most, up or down. In, Ga and Zn count as bonded to O within 2.65, 2.35 and 2.5 Å, and to H within 2.45, 2.2 and 2.25, and H to O within 1.3.", "film's_making": "The film is modelled by 6 cubic, periodic and stoichiometric cells of 168 atoms, with no surface and no hydrogen of their own. A learned potential cooled each from a melt, at 10 K/ps from 1,900 to 700 K, at no pressure. 2 more of this film's cells were dropped for beginning to crystallise. r²SCAN relaxed the cells to zero pressure, though a cube keeps a shear stress of about 1 GPa, and aged them: it put a vacancy (neutral, and +2) or a proton at each O, or a hydride beside each metal atom, relaxed, undid that and relaxed again, and kept any form that was over 0.04 eV lower with no O–O or metal–metal bond. A wider search can still find lower ones. A sputtered or ALD film isn't made so, and its structure may differ.", "known_errors": "An initial-state shift can have the wrong sign beside a defect: in our first 450 or so defects, r²SCAN's hole added 0.4 to 1.0 eV at a hydroxyl, and took 0.3 to 1.0 eV from a metal with trapped electrons, 0.2 ± 0.1 from a hydride's metal and 0.1 ± 0.2 from an O beside a vacancy. Beside a charged defect that was alone, with no free carriers, the shifts would be roughly 0.2 eV higher for each positive charge and lower for each negative one, which can be 100% of them, and that isn't added. The few drawn atoms leave the zero of the shifts with a hole unsure by about 0.04 eV, or 8% of a shift of 0.5 eV. In five defects' cells, a cutoff of 600 eV or four k-points moved r²SCAN's shifts by at most 0.01 eV, or 2% of their mean size. Between gases, such shifts were within about 5% of those of PySCF with all electrons, though each metal had only two or three gases. No larger cell was tried, and no second code has repeated a film.", "lab_check": "Against hydroxyls' measured O 1s shifts in eight crystalline hydroxides and oxyhydroxides, r²SCAN's were 14% (0.16 eV) off on average, mostly too small, which passes our bar of 25%. LAK's and HSE06's were 12% off. In amorphous InGaZnO₄, ZnGa₂O₄ and ZnAl₂O₄, seven separations of O 1s from a metal's line, less the same in that metal's own oxide, were 92% (0.23 eV) off in r²SCAN, which misses that bar, though the sources themselves scatter by 0.1 to 0.3 eV. The shifts of metal–metal bonds in GaSe and InSe had the right sign and were 33% too small, but are too few for a test. No shift at a vacancy or a hydride was checked.", "series": "XPS shifts: single H atoms in oxygen vacancies in amorphous In–Ga–Zn oxide (In:Ga:Zn = 4:2:3)", "cell": {"name": "cell 1, site 167, from a later search", "atoms_with_no_defect": "In32 Ga16 Zn24 O96", "side_Å": 12.83, "film's_density_g/cm³": 6.04}, "charge": "−1", "hydrogen_is": "H on metal", "metals_about_the_vacant_site_in_the_perfect_film": "In2Ga", "atoms_within_4_Å_of_the_defect_or_described_below,_by_their_numbers_in_this_cell,_xyz_in_Å": "the vacant site: -0.79 -1.40 0.00; H 167: 0.00 0.00 0.00; Ga 38: 1.05 -0.80 -0.89; In 27: -2.03 -2.60 -0.43; In 10: -0.51 -1.68 1.79; In 11: -1.50 1.55 0.34; O 88: 2.43 -0.16 0.25; O 90: -1.96 0.64 -1.49; In 19: 1.81 1.79 0.40; O 103: 0.17 2.50 -0.72; O 160: -1.48 0.30 2.14; O 128: 0.66 -0.26 -2.60; O 105: 1.65 -2.51 -1.06; O 111: -1.74 -2.44 -2.58; O 125: -0.42 -4.34 -0.47; O 149: 0.49 2.19 2.12; O 141: -3.50 -1.96 1.59; Ga 33: 1.26 -3.85 0.14; O 157: 1.32 -3.00 1.80; O 112: 1.19 -0.71 3.11; O 142: -4.03 -1.47 -1.07; In 30: -1.45 -0.46 -3.23; In 4: 0.80 1.96 -2.93; Zn 70: -3.48 -0.06 2.03; O 80: 2.58 1.96 -1.69; O 150: -2.96 -4.33 0.39; O 153: -1.11 -3.01 3.35; Ga 35: -3.78 0.39 -1.42; In 9: 2.89 -1.45 1.93; In 25: -0.02 0.93 3.67; O 130: -3.67 1.12 0.50", "about_this_form": ["In r²SCAN this form's highest filled level lies over the conduction edge or within 0.3 eV of it, so in a larger cell the band may take its electrons.", "Its H is bonded as at charge +1, and metals nearby trap the two further electrons. Except in Ga-rich films with no In, such forms nearly always lie over their site's form at +1 in HSE06, even with the Fermi level at the conduction edge."], "atoms": [{"line": "O 1s of atom 105", "is": "the most changed O within 4 Å", "neighbours_(and_how_many_O_each_metal_has)": "Ga at 1.81 Å (3 O), Ga at 1.84 Å (4 O), Zn at 1.98 Å (4 O)", "from_the_defect_Å": 2.88, "in_the_perfect_film": "Ga at 1.81 Å (4 O), Ga at 1.83 Å (4 O), Zn at 1.95 Å (4 O)", "moved_from_there_Å": 0.18, "initial-state_shift_in_r²SCAN_eV": 0.07, "of_which_the_change_from_the_perfect_film_eV": 0.19, "shift_with_the_hole_eV": {"r²SCAN": 0.38, "LAK": 0.37, "HSE06": 0.38}}, {"line": "Ga 2p of atom 38", "is": "the nearest metal to an H on metal", "neighbours": "O at 1.81, 1.84 and 1.90 Å; H at 1.59 Å; nearest metal Zn at 2.95 Å", "from_the_defect_Å": 1.59, "in_the_perfect_film": "O at 1.81, 1.82, 1.84 and 1.87 Å; nearest metal Ga at 3.01 Å", "moved_from_there_Å": 0.42, "initial-state_shift_in_r²SCAN_eV": 0.46, "of_which_the_change_from_the_perfect_film_eV": 0.46, "shift_with_the_hole_eV": {"r²SCAN": 0.17, "LAK": 0.18, "HSE06": 0.17}}, {"line": "In 3d of atom 27", "is": "a metal with a share of the trapped electrons", "neighbours": "O at 2.13, 2.18, 2.36, 2.38 and 2.58 Å; nearest metal In at 2.84 Å", "from_the_defect_Å": 1.78, "in_the_perfect_film": "O at 2.09, 2.09, 2.13, 2.28, 2.36 and 2.51 Å; nearest metal Ga at 3.09 Å", "moved_from_there_Å": 0.35, "s_electrons_gained_in_r²SCAN": 0.13, "initial-state_shift_in_r²SCAN_eV": 0.15, "of_which_the_change_from_the_perfect_film_eV": 0.09, "shift_with_the_hole_eV": {"r²SCAN": -0.43, "LAK": -0.43, "HSE06": -0.45}}, {"line": "In 3d of atom 10", "is": "a metal with a share of the trapped electrons", "neighbours": "O at 2.14, 2.22, 2.27 and 2.36 Å; nearest metal In at 2.84 Å", "from_the_defect_Å": 1.84, "in_the_perfect_film": "O at 2.08, 2.08, 2.16, 2.19 and 2.22 Å; nearest metal In at 3.07 Å", "moved_from_there_Å": 0.36, "s_electrons_gained_in_r²SCAN": 0.13, "initial-state_shift_in_r²SCAN_eV": 0.44, "of_which_the_change_from_the_perfect_film_eV": 0.22, "shift_with_the_hole_eV": {"r²SCAN": -0.16, "LAK": -0.16, "HSE06": -0.17}}], "other_atoms_within_4_Å": {"columns": "the atom (and its neighbours), its distance from the defect in Å, its initial-state shift in r²SCAN, and the change in that from the perfect film, in eV", "rows": ["In 11 (5 O and 1 H, was 5 O) 2.18 0.15 -0.02", "O 88 (In2Ga) 2.45 0.09 -0.17", "O 90 (In2Ga) 2.55 -0.44 0.06", "In 19 (5 O) 2.58 0.20 0.13", "O 103 (In4) 2.61 0.09 -0.08", "O 160 (In3Zn) 2.62 0.12 -0.12", "O 128 (In3Ga) 2.70 0.38 -0.04", "O 111 (In3) 2.94 -0.32 0.05", "O 125 (InGa2Zn) 3.00 0.13 -0.14", "O 149 (In2Ga) 3.09 0.24 0.18", "O 141 (In2Zn2) 3.19 -0.30 -0.15", "Ga 33 (4 O) 3.20 -0.12 0.00", "O 157 (In2Ga) 3.21 0.22 -0.08", "O 112 (In3Zn) 3.40 0.21 0.01", "O 142 (InGa2Zn) 3.40 0.05 -0.11", "In 30 (6 O) 3.43 0.01 0.04", "In 4 (6 O) 3.61 0.19 0.00", "Zn 70 (4 O) 3.62 -0.28 -0.11", "O 80 (In3Zn) 3.66 -0.24 -0.06", "O 150 (InGaZn) 3.67 -0.46 -0.16", "O 153 (In3Ga, was In2Ga) 3.74 0.23 0.11", "Ga 35 (5 O) 3.76 -0.27 -0.01", "In 9 (6 O) 3.76 0.20 -0.06", "In 25 (5 O) 3.79 0.29 -0.01", "O 130 (In2GaZn) 3.85 -0.15 -0.08"]}, "initial-state_shifts_in_r²SCAN_of_the_cell's_95_O": {"mean_change_from_the_perfect_film_of_the_17_within_4_Å_eV": -0.03, "greatest_eV": {"here": 0.65, "at_the_same_sites_in_the_perfect_film": 0.69}, "number_over_+0.8_eV": {"here": 0, "at_the_same_sites_in_the_perfect_film": 0}}, "rough_addition_to_the_shifts_beside_the_defect_if_it_were_alone,_with_no_background_or_free_carriers,_as_a_point_charge_in_the_film's_calculated_static_permittivity_eV": -0.2, "mean_seconds_for_one_hole_on_16_vCPUs,_with_the_last_two_starting_from_r²SCAN's_orbitals": {"the start in PBEsol": 204, "r²SCAN": 367, "LAK": 473, "HSE06": 2712}, "run_times": ["r²SCAN ground state, with core levels and field gradients, in VASP, 2 runs (168 atoms): 425 to 434 s each on 16 vCPUs (Intel Xeon).", "single points with a core hole in r²SCAN, then LAK, then HSE06, in VASP, 4 runs (168 atoms): 3,510 to 4,307 s each on 16 vCPUs (AMD EPYC, Intel Xeon).", "LAK ground state, with core levels and field gradients, in VASP (168 atoms): 808 s on 16 vCPUs (AMD EPYC).", "HSE06 ground state, with core levels and field gradients, in VASP (168 atoms): 2,880 s on 16 vCPUs (Intel Xeon)."]}